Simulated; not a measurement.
{"formula": "Au8Sn2Si", "space_group": "C2/m", "property": "plasma frequency and Fermi velocity", "method": {"name": "r²SCAN", "program": "The DFT code and BoltzTraP2 26.3.1", "known_error": "In our tests on 28 metals, its plasma frequencies missed the measured ones by 13% in the median and were mostly too high, most of all in the magnets Fe and FeSn, at 1.7 and 2.6 times the measured."}, "notes": ["BoltzTraP2 interpolated the bands from 5888 irreducible k-points. The sums over the Fermi surface are at 300 K, without spin–orbit coupling. The plasma frequency is Drude's, unscreened. All electrons are taken to have one mean free path λ, which isn't calculated. Correlations that make electrons heavier are left out."], "structure": {"cell": {"a": 18.243, "b": 4.2, "c": 5.58, "beta": 93.96}, "sites": [["Au", "4i", 0.0752, 0, 0.6229], ["Au", "4i", 0.1329, 0, 0.1323], ["Au", "4i", 0.2588, 0, 0.8298], ["Au", "4i", 0.4701, 0, 0.746], ["Sn", "4i", 0.323, 0, 0.4008], ["Si", "2a", 0, 0, 0]], "relaxed_in": "r²SCAN", "starting_structure": "a calculated one from the Alexandria database"}, "values": {"plasma_frequency_eV": 5.95, "rms_fermi_velocity_1e5_m_per_s": 9.05, "resistivity_times_mean_free_path_1e-16_ohm_m2": 13.2, "lowest_plasma_frequency_eV": 5.24, "highest_plasma_frequency_eV": 6.53, "resistivity_times_mean_free_path_along_best_axis_1e-16_ohm_m2": 11.7, "resistivity_times_mean_free_path_along_worst_axis_1e-16_ohm_m2": 16.3}, "ground_state": {"method": "r²SCAN", "program": "dft", "energy_above_hull_meV_per_atom": 46, "magnetic_order": "none"}, "notes_on_the_results": {"notes": ["The plasma frequency is 6.53 eV along b, 6.02 at 14° from a and 5.24 at 14° from the normal to the ab plane, with a root mean square of 5.95. On their own k-mesh, these sums have 0.32 states per eV and atom at the Fermi level.", "The resistivity times λ is 11.7 × 10⁻¹⁶ Ω m² along b, 12.4 at 8° from a and 16.3 at 8° from the normal to the ab plane, with a harmonic mean of 13.2."]}, "run_times": {"this_property": ["r²SCAN single point with band energies, 17 runs (11 atoms, 240 k-points): from 8 s (bands at 95 k-points) to 39 s (bands at 707 k-points) on 16 vCPUs (AMD EPYC), summing to 7.7 min.", "BoltzTraP2, band interpolation and Boltzmann transport, 4 runs (11 atoms, 6 bands): from 10 s (95 irreducible k-points) to 26 s (2,119 irreducible k-points) on 4 vCPUs (Intel Xeon), summing to 60 s.", "BoltzTraP2, band interpolation and Boltzmann transport (11 atoms, 6 bands, 5,888 irreducible k-points): 98 s on 32 vCPUs (AMD EPYC).", "Together these used 3.0 vCPU-hours."]}}